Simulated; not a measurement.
{"step": "a step that breaks Si4–Cl290 and forms Si4–O291, Hf266–Cl290 and Cl290–H293, which the search gave in place of Si–Cl + H₂O → Si–OH + HCl", "site": "a dangling bond on Si, backed by two Ge and one O", "place": "0.4 Å into the Si₀.₇₅Ge₀.₂₅ from interface 4, the lower (001) face of Si₀.₇₅Ge₀.₂₅ under SiO₂", "stack": "HfO₂/SiO₂ on Si₀.₇₅Ge₀.₂₅(001)", "model": "The clean cell has 289 atoms and is 10.9 × 10.9 Å in the plane. It repeats 16 Å of Si₀.₇₅Ge₀.₂₅, 6 Å of amorphous SiO₂, 10 Å of amorphous HfO₂ and 6 Å of amorphous SiO₂, with no vacuum. The cell is a periodic stack of 16 Å of Si₀.₇₅Ge₀.₂₅(001), at Si's r²SCAN lattice in the plane, and 10 Å of amorphous HfO₂, of about 9.5 g/cm³, with 6 Å of amorphous SiO₂ between them on each side. The alloy is ordered, and its outermost plane on each face is all Si. The channel's two faces have 24 Si–O and 4 Si–H bonds, and 2 Si–Si between their own atoms. The film has just enough oxygen to close every shell. The learned potentials NEP89 and PET-MAD melted the film and cooled it over about 160 ps, with restraints that kept the faces' chosen bonds, the layers and a small dipole, and kept it from crystallising. It was chosen from several such quenches for a clean gap and a weak field in the channel, in r²SCAN, as HfO₂/SiO₂ on Si(001), whose elements were then changed. r²SCAN made and undid 12 defects in it, to let it settle, and relaxed its atoms and its period. A real interface has many local structures, and this is only one model.", "method": "Plane-wave PAW DFT in our DFT code, with waves that fade out about a cutoff of 510 eV and end at 561, the one k-point (¼, ¼, ¼) and 0.01 eV of Gaussian smearing. A model of springs sketched routes for this step, with its possible partners and the sides from which they meet. PET-MAD and another learned potential followed those, and proposed 8 routes. The meta-GGA r²SCAN took a single point at each one's top, and relaxed the ends of each, with all atoms free in a fixed lattice. It ran a climbing-image nudged elastic band of five inner images on 3 of them, and the one with about the lowest top is given, with a preference for the named bonds and for low ends. The screened hybrid HSE06 then relaxed that route's ends and band again. The values in the double range-separated hybrid HISS are single points on HSE06's structures. The values in r²SCAN+rVV10 and the GGA RPBE are single points on r²SCAN's structures. The periodic images of each stage's fitted dipole are removed by this study's own model of layered dielectrics. Every functional's start, top and end were solved with a search for lower electronic states. This is one step at one site of one model, and another mechanism can be lower. The energies have no vibrations, tunnelling or temperature.", "known_errors": "Against 10 measured activation energies of H₂'s reaction with dangling bonds and of the H's loss, with zero-point terms, HSE06 was 0.35 eV off on average (16% of their size). That missed our marks, but beat predicting no change between like cases. The others' mean misses were: HISS 0.36 eV (17%), r²SCAN 0.39 eV (18%). At the Si and Ge of a channel, its barriers counted from H₂ in the gas were on average 0.33 eV too low (21%), and its energies to free an H atom 0.48 eV too high (18%). Some of the measured barriers count from H₂ dissolved in the oxide, which could move that first error by 0.1 eV (6%) either way. Those are all in Si, SiGe, SiC or SiO₂, and no other material's, passivant's or step's energy was checked. In 162 cases drawn at random, a wider search from another seed found a top over 0.1 eV lower in r²SCAN for 11, by up to 1.05 eV (65% of its barrier). In 124 cases, VASP's r²SCAN barrier on the same structures differed by 0.01 eV on average (0.9%). A site alone was relaxed once from the clean stack's structure, with no search for lower forms. ", "notes": ["The path was begun for the named step, so a more direct one between these ends can be much lower.", "In HSE06 and r²SCAN the step between the relaxed ends differs from its name, as O291–H293 is bonded at both ends.", "In r²SCAN another route's start, with the reactants placed otherwise, lies 1.38 eV under this one's, so the barrier from there is that much higher."], "conventions": "The reaction energy is the end's less the start's. Each is this route's own local minimum, with the reactants or the products side by side, and their lowest form can lie well under it. Atoms keep their numbers in the clean stack, but for added ones and the site's own H, which follow those, and z runs across the layers. Each near atom is given in one periodic image, so a bond may cross the cell's edge. An IAO charge is an atom's charge in our DFT code's intrinsic atomic orbitals.", "bonds_in_HSE06": {"broken": ["Si4–Cl290"], "formed": ["Si4–O291", "Hf266–Cl290", "Cl290–H293"]}, "barrier_eV": {"HSE06": 0.36, "HISS": 0.47, "r²SCAN": 0.33, "r²SCAN+rVV10": 0.31, "RPBE": 0.15}, "reverse_barrier_eV": {"HSE06": 1.42, "HISS": 1.56, "r²SCAN": 1.4, "r²SCAN+rVV10": 1.38, "RPBE": 1.17}, "reaction_energy_eV": {"HSE06": -1.05, "HISS": -1.09, "r²SCAN": -1.07, "r²SCAN+rVV10": -1.07, "RPBE": -1.02}, "eV over the neutral passivated site alone and H₂O in the gas": {"start": {"HSE06": 0.44, "HISS": 0.37, "r²SCAN": 0.21, "r²SCAN+rVV10": -0.02, "RPBE": 0.97}, "top": {"HSE06": 0.8, "HISS": 0.84, "r²SCAN": 0.54, "r²SCAN+rVV10": 0.29, "RPBE": 1.12}, "end": {"HSE06": -0.61, "HISS": -0.72, "r²SCAN": -0.86, "r²SCAN+rVV10": -1.09, "RPBE": -0.05}}, "agreement_of_the_functionals": {"spread_of_the_barrier": "0.32 eV, or 89% of HSE06's barrier", "all_give_the_reaction_energy_one_sign": true}, "paths": {"HSE06": {"distance_along_it_angstrom": [0.0, 1.22, 2.49, 3.79, 5.0, 6.63, 8.14], "uncorrected_energy_eV": [0.0, 0.06, 0.14, 0.34, 0.36, -0.35, -0.97], "lengths_angstrom": {"Si4–Cl290": [2.07, 2.07, 2.09, 2.17, 2.36, 3.53, 4.11], "Si4–O291": [3.25, 3.12, 3.0, 2.18, 1.9, 1.72, 1.75], "Hf266–Cl290": [4.1, 4.24, 4.21, 4.0, 3.94, 3.02, 2.51], "Cl290–H293": [2.71, 2.55, 2.39, 2.47, 2.11, 1.49, 1.73], "O291–H293": [0.96, 0.96, 0.96, 0.96, 0.98, 1.23, 1.05]}}, "r²SCAN": {"distance_along_it_angstrom": [0.0, 1.18, 2.19, 3.67, 4.87, 6.46, 7.93], "uncorrected_energy_eV": [0.0, 0.07, 0.1, 0.3, 0.33, -0.43, -0.99], "lengths_angstrom": {"Si4–Cl290": [2.08, 2.1, 2.1, 2.19, 2.4, 3.55, 4.1], "Si4–O291": [3.23, 3.18, 3.06, 2.2, 1.9, 1.72, 1.75], "Hf266–Cl290": [4.09, 4.19, 4.21, 3.97, 3.9, 2.97, 2.52], "Cl290–H293": [2.69, 2.25, 2.33, 2.49, 2.12, 1.5, 1.71], "O291–H293": [0.97, 0.96, 0.96, 0.97, 0.98, 1.22, 1.07]}}}, "hydrogen's_vibrations_in_r²SCAN": {"moving_atoms_with_all_others_held": ["H293"], "harmonic_modes_per_cm": {"start": [506, 1224, 3554], "top": [638, 1100, 3308], "end": [775, 1278, 1992]}, "note": "The top's unstable mode needs atoms that are held here, so it isn't among these, and the top's zero-point term keeps a mode too many.", "zero_point_energy_to_add_eV": {"barrier": {"H": -0.015, "D": -0.011}, "reverse_barrier": {"H": 0.062, "D": 0.044}, "reaction_energy": {"H": -0.077, "D": -0.054}}}, "rates": {"about": "Estimates as (kT/h) exp(−barrier/kT), with any zero-point term above, and with no entropy or tunnelling. They are for atoms that already lie as at that end, so the supply of a reactant isn't in them. A barrier under 0.15 eV has none, nor has a path with no top between its ends, or an end that is held or that lies over a dip. The isotope ratio is from the harmonic partition functions of the modes above. An error of 0.1 eV is a factor of 18 at 125 °C, and of 6 at 400 °C.", "forward at 125 °C": {"log10_per_second": {"HSE06": 8.6, "HISS": 7.2, "r²SCAN": 8.9, "r²SCAN+rVV10": 9.2}, "spread_in_decades": 2.0, "rate_over_that_with_D_for_every_moving_H": 1.2}, "forward at 400 °C": {"log10_per_second": {"HSE06": 10.6, "HISS": 9.7, "r²SCAN": 10.8, "r²SCAN+rVV10": 10.9}, "spread_in_decades": 1.2, "rate_over_that_with_D_for_every_moving_H": 1.1}, "reverse at 125 °C": {"log10_per_second": {"HSE06": -5.8, "HISS": -7.6, "r²SCAN": -5.6, "r²SCAN+rVV10": -5.3, "RPBE": -2.7}, "spread_in_decades": 4.9, "rate_over_that_with_D_for_every_moving_H": 0.6}, "reverse at 400 °C": {"log10_per_second": {"HSE06": 2.1, "HISS": 1.0, "r²SCAN": 2.2, "r²SCAN+rVV10": 2.4, "RPBE": 3.9}, "spread_in_decades": 2.9, "rate_over_that_with_D_for_every_moving_H": 0.7}}, "electrons_in_HSE06": {"gap of Si₀.₇₅Ge₀.₂₅, eV": 0.91, "start": {"iao_charges": {"Cl290": -0.3, "O291": -0.78, "H292": 0.39, "H293": 0.38, "Si4": 0.9}}, "top": {"iao_charges": {"Cl290": -0.46, "O291": -0.64, "H292": 0.43, "H293": 0.41, "Si4": 1.02}}, "end": {"iao_charges": {"Cl290": -0.37, "O291": -0.68, "H292": 0.42, "H293": 0.36, "Si4": 1.04}}}, "ends_in_HSE06": {"start": [{"atom": "Cl290", "bonds_angstrom": {"Si4": 2.073}}, {"atom": "O291", "bonds_angstrom": {"H292": 0.963, "H293": 0.965}, "bond_angles_degrees": [105.3]}, {"atom": "H292", "bonds_angstrom": {"O291": 0.963}}, {"atom": "H293", "bonds_angstrom": {"O291": 0.965}}, {"atom": "Si4", "bonds_angstrom": {"O110": 1.611, "Cl290": 2.073, "Ge10": 2.348, "Ge15": 2.393}, "bond_angles_degrees": [101.9, 103.0, 106.1, 106.1, 112.1, 125.6]}], "end": [{"atom": "Cl290", "bonds_angstrom": {"H293": 1.73, "Hf266": 2.513}, "bond_angles_degrees": [124.0]}, {"atom": "O291", "bonds_angstrom": {"H292": 0.988, "H293": 1.052, "Si4": 1.75}, "bond_angles_degrees": [109.6, 123.4, 123.5]}, {"atom": "H292", "bonds_angstrom": {"O291": 0.988}}, {"atom": "H293", "bonds_angstrom": {"O291": 1.052, "Cl290": 1.73}, "bond_angles_degrees": [168.8]}, {"atom": "Si4", "bonds_angstrom": {"O110": 1.614, "O291": 1.75, "Ge15": 2.335, "Ge10": 2.344}, "bond_angles_degrees": [103.8, 104.7, 107.0, 108.6, 113.7, 118.1]}]}, "near_atoms_in_HSE06_angstrom": {"start": {"H293": [1.63, 0.37, 0.86], "O291": [1.77, -0.58, 0.99], "H292": [2.02, -0.93, 0.13], "Cl290": [-1.01, 0.16, 0.24], "Si4": [-1.28, -0.75, 2.09], "O115": [1.83, 2.08, 0.85], "O199": [2.05, 1.3, -1.63], "O152": [-0.03, 2.84, -0.76], "Si185": [1.56, 2.51, -0.67], "O110": [-2.34, -1.91, 1.74], "O177": [2.99, -2.23, -0.93], "O155": [-2.84, -2.17, -1.35], "Ge15": [0.4, -1.91, 3.34], "O192": [0.27, -2.11, -3.42], "O134": [1.23, 0.25, -3.83], "O108": [3.39, -2.29, 2.02], "O117": [1.64, -3.77, 0.75], "Ge10": [-2.44, 0.81, 3.41], "Si5": [2.3, 2.61, 2.35], "Hf266": [-2.2, -1.75, -3.19], "O223": [0.95, -3.87, -1.7], "Si7": [2.05, -3.18, 2.22], "Si257": [2.25, -3.66, -0.74], "O267": [-2.0, 2.33, -3.3], "O118": [4.6, -0.59, 0.46], "O187": [-3.02, 0.14, -3.47], "Si8": [4.27, -0.92, 2.04], "Si154": [4.53, -1.62, -0.82], "Si14": [3.28, 0.78, 3.42], "Si3": [-3.3, -3.15, 2.16], "Si224": [-3.5, 1.67, -3.2], "Si20": [-0.86, -3.29, 4.87], "Si19": [-3.7, -0.63, 4.84]}, "top, those over 0.1 Å from the start": {"H293": [0.0, 0.0, 0.0], "O291": [0.28, -0.58, 0.74], "H292": [1.16, -0.31, 1.06], "Cl290": [-2.07, 0.45, 0.07], "Si4": [-1.19, -0.69, 1.94], "O115": [1.88, 1.91, 0.87], "O110": [-2.12, -1.97, 1.63], "Ge15": [0.33, -1.9, 3.44], "O108": [3.05, -1.91, 1.97], "Ge10": [-2.35, 0.83, 3.34], "Si7": [1.98, -3.11, 2.25], "Si3": [-3.18, -3.12, 2.11]}, "end, those over 0.1 Å from the start": {"H293": [-0.54, -0.22, -0.04], "O291": [-0.2, -0.19, 0.96], "H292": [0.51, 0.49, 1.04], "Cl290": [-0.92, 0.01, -1.71], "Si4": [-1.11, -0.81, 2.31], "O115": [1.76, 1.83, 0.88], "O152": [-0.02, 2.78, -0.66], "Si185": [1.58, 2.41, -0.65], "O110": [-2.15, -1.84, 1.64], "O155": [-2.99, -2.16, -1.35], "Ge15": [0.43, -2.02, 3.58], "O192": [0.37, -2.16, -3.53], "O134": [1.32, 0.25, -3.92], "O108": [3.1, -1.99, 2.01], "O117": [1.56, -3.73, 0.79], "Hf266": [-2.19, -1.65, -3.11], "O267": [-2.1, 2.29, -3.4], "O187": [-3.26, 0.14, -3.59], "Si3": [-3.18, -3.06, 2.1], "Si224": [-3.62, 1.67, -3.26], "Si20": [-0.89, -3.38, 4.99]}}, "other_routes_in_r²SCAN": ["Its top lies 0.09 eV over the given one's, and in it O291–H293 doesn't change as named.", "Its top lies 0.00 eV over the given one's, and in it O134–H293 also forms and Cl290–H293 doesn't change as named."], "run_times": ["r²SCAN relaxation in our DFT code (289 atoms): 197 s on 16 vCPUs (AMD EPYC).", "r²SCAN single point with a search for lower states in our DFT code (289 atoms): 242 s on 32 vCPUs (AMD EPYC).", "sketches of the reaction's routes from a model of springs: 3 s on 2 vCPUs (Intel Xeon).", "searches for saddles and their ends with a learned potential, and not DFT (292 atoms): 126 s on one shared H100.", "r²SCAN single point in our DFT code, 8 runs (292 atoms): 88 to 368 s each on 16 vCPUs (AMD EPYC, Intel Xeon).", "r²SCAN relaxation of a reaction's end in our DFT code, 12 runs (289 to 292 atoms): 191 to 702 s each on 16 vCPUs (AMD EPYC, Intel Xeon).", "search of the reaction's routes with the learned potential PET-MAD (292 atoms): 882 s on 16 vCPUs (AMD EPYC).", "r²SCAN relaxation of a reaction's end in our DFT code, 5 runs (292 atoms): 17 to 24 s each on one H100.", "r²SCAN elastic band in our DFT code, 3 runs (292 atoms): 105 to 119 s each on one H100.", "r²SCAN single point with a search for lower states in our DFT code, 4 runs (289 to 292 atoms): 22 to 28 s each on one H100.", "HSE06 relaxation in our DFT code (289 atoms): 642 s on 32 vCPUs (AMD EPYC).", "HSE06 single point with a search for lower states in our DFT code (289 atoms): 87 s on one H200.", "HSE06 relaxation of a reaction's end in our DFT code, 3 runs (289 to 292 atoms): 25 to 30 s each on one H100.", "HSE06 elastic band in our DFT code (292 atoms): 212 s on one H100.", "HSE06 single point with a search for lower states in our DFT code, 4 runs (289 to 292 atoms): 81 to 94 s each on one H100.", "HISS single point with a search for lower states in our DFT code, 5 runs (289 to 292 atoms): 99 to 139 s each on one H100.", "RPBE single point with a search for lower states in our DFT code, 4 runs (289 to 292 atoms): 14 to 16 s each on one H100.", "RPBE single point with a search for lower states in our DFT code (289 atoms): 91 s on 32 vCPUs (AMD EPYC).", "r²SCAN+rVV10 single point with a search for lower states in our DFT code, 4 runs (289 to 292 atoms): 16 to 21 s each on one H100.", "r²SCAN+rVV10 single point with a search for lower states in our DFT code (289 atoms): 119 s on 32 vCPUs (AMD EPYC).", "r²SCAN displacements of hydrogen in our DFT code, 3 runs (292 atoms): 696 to 1,020 s each on 16 vCPUs (Intel Xeon)."]}